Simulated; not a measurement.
{"material": "Ibam V₆Si₅(010) on I4/m Ti₅Te₄(110)", "family": "joints between two conductors", "design": {"substrate": "Ti5Te4", "film": "V6Si5", "fit": 1}, "method": "One abrupt interface between two stoichiometric slabs in vacuum, at 0 K, with the film strained to the substrate. Indices are on the axes of each space group's standard setting. Each crystal was relaxed beforehand in r²SCAN+rVV10 in VASP. The learned potential PET-MAD ranked its faces and endings, and with D3 chose the arrangement, and but for magnetic metals and some other magnets set the film's thinning and inner displacements and each slab's far face, which DFT holds as they are. r²SCAN+rVV10 in our DFT code (PAW, 480 eV, dipole correction) relaxed up to 6 Å on each side of the interface, and the same atoms of each slab alone, for up to three pairs of endings. The values are those of the pair with the highest work of separation less the cost of its two cuts, which is the potential's less what the bare slabs gain in DFT.", "check_against_measurements": {"summary": "The works were compared with published values for 30 pairs. The 6 pairs of solid elements, whose values rest on estimated surface energies, were 0.27 J/m² off (root mean square), but the 24 of a metal on a carbide, nitride or boride, mostly measured as liquid drops and then raised by 28% (the median by which the solid metals' calculated surface energies exceed their liquids' measured surface tensions), were 1.3 J/m² too high on average, and their differences hardly beat predicting none (1.15 against 1.26 J/m²). The work functions of 41 faces, nearly all of elements, were 0.31 eV off, and 0.11 eV too low on average. Works between other compounds, and the distance, are unchecked. About a fifth of the library was added after this comparison: most of its magnets, ordered alloys and semimetals, every crystal of over 24 atoms, and those with Pr, Nd or a noble gas.", "properties": {"work of separation": {"bar": "missed, with an error in a change of 1.18 J/m², against a bar of 0.45 and 1.44 for predicting no change", "least_change_taken_as_resolved": "1.45 J/m²"}, "contact potential": {"bar": "missed, with an error in a change of 0.41 eV, against a bar of 0.30 and 0.82 for predicting no change", "least_change_taken_as_resolved": "0.45 eV"}}}, "warnings": ["Nothing tests how far the two crystals would react in time, or whether this interface could be grown. Other faces, endings or oxygen contents can give very different values."], "substrate": {"formula": "Ti5Te4", "space_group": "I4/m", "lattice_lengths_A": [10.152, 10.152, 3.738], "face": "(110)", "cells_in_the_ending": 1, "outer_planes_before_relaxing": "TiTe, Te at 0.8 Å, Ti at 2.0 Å, Ti at 2.4 Å", "on_the_relaxed_bare_face": "each element's outermost atom lies at a depth of 0.0 Å for Te and 0.6 Å for Ti", "bare_work_function_eV": 3.81}, "film": {"formula": "V6Si5", "space_group": "Ibam", "lattice_lengths_A": [7.438, 15.801, 4.793], "face": "(010)", "cells_in_the_ending": 1, "outer_planes_before_relaxing": "V₂Si₂, V₂ at 1.3 Å, V₂ at 2.0 Å, Si₂ at 2.4 Å", "on_the_relaxed_bare_face": "each element's outermost atom lies at a depth of 0.0 Å for Si and 0.3 Å for V", "note": "The lattice lengths are the unstrained crystal's, and the bare levels the strained film's.", "bare_work_function_eV": 4.29}, "fit": "3 cells of V₆Si₅(010) on 4 of Ti₅Te₄(110), with [100] along [001], in 107.3 Å² and 204 atoms; the film is strained by +0.5% and −0.1% in the plane and +0.1% along its normal", "values": {"work_of_separation_J_per_m2": 1.48, "shortest_distance_across_A": 2.61, "contact_potential_eV": 0.48}, "standard_errors": {"work_of_separation_J_per_m2": 0.01, "contact_potential_eV": 0.26, "shortest_distance_across_A": 0.09}, "definitions": {"work_of_separation_J_per_m2": "The energy to part the interface into two relaxed slabs, with the film still strained.", "shortest_distance_across_A": "The shortest distance between an atom of the substrate and one of the film.", "contact_potential_eV": "The film's work function less the substrate's, on the bare faces that join.", "standard_errors": "Rough allowances for tied endings, a field in a slab, charge in r²SCAN's bands or a semimetal's gap on the k-mesh. They aren't statistical, and leave out the method's own error."}, "search": ["the learned potential PET-MAD, with D3's dispersion, relaxed 30 placings of 3 pairs of endings, and has a work of separation of 1.92 J/m² for this one", "Ti₅Te₄ ends, before relaxing and in one cell of its face, in TiTe, Te at 0.8 Å, Ti at 2.0 Å, Ti at 2.4 Å", "V₆Si₅ ends, before relaxing and in one cell of its face, in V₂Si₂, V₂ at 1.3 Å, V₂ at 2.0 Å, Si₂ at 2.4 Å"], "other_endings": ["in the same DFT with V₆Si₅ ending in Si, V₂Si₂ at 1.0 Å, V₂ at 2.3 Å, V₂ at 3.0 Å (the cut goes through a plane of Si₂, and leaves it partly filled, with Si), which ranks 0.01 J/m² behind: contact potential +1.00 eV and work of separation 1.45 J/m², with a bare work function of 4.81 eV for V₆Si₅ and Si–Ti nearest across (its joined cell's furthest atom, of Ti, moved 0.88 Å)", "in the same DFT with V₆Si₅ ending in Si₂, V₂Si₂ at 1.0 Å, V₂ at 2.3 Å, V₂ at 3.0 Å, which ranks 0.34 J/m² behind: contact potential +1.03 eV and work of separation 1.16 J/m², with a bare work function of 4.84 eV for V₆Si₅ and Si–Ti nearest across (its joined cell's furthest atom, of Ti, moved 0.64 Å)", "another pair of endings ties with the first, in this ranking or in the potential's alone, so its values could have come first"], "bonding": "shortest distance across 2.61 Å (Si–Ti, the film's atom first); contacts within 1.17 times their covalent radii and 0.7 Å of both atoms' shortest: Si–Ti 5.6 per nm² at 2.61–2.69 Å, V–Te 5.6 per nm² at 2.68–2.90 Å, V–Ti 5.6 per nm² at 2.78–3.14 Å, Si–Te 1.9 per nm² at 2.91 Å", "structure": {"cell_A": [[-7.475, 0.0, 0.0], [0.0, -14.357, 0.0], [0.0, 0.0, 43.2]], "symbols": "Te Ti Te Ti Ti Ti Te Ti Te Te Ti Te Ti Ti Ti Te Ti Te Te Ti Te Ti Ti Ti Te Ti Te Te Ti Te Ti Ti Ti Te Ti Te Te Ti Te Ti Ti Ti Te Ti Te Te Ti Te Ti Ti Ti Te Ti Te Te Ti Te Ti Ti Ti Te Ti Te Te Ti Te Ti Ti Ti Te Ti Te Si Si Si Si V V V V V V Si Si Si Si V V V V V V Si Si Si Si Si Si V V V V V V Si Si Si Si V V V V V V Si Si Si Si Si Si V V V V V V Si Si Si Si V V V V V V Si Si Si Si Si Si V V V V V V Si Si Si Si V V V V V V Si Si Si Si Si Si V V V V V V Si Si Si Si V V V V V V Si Si Si Si Si Si V V V V V V Si Si Si Si V V V V V V Si Si", "substrate_atoms": 72, "positions_from_the_learned_potential_A": [[-3.74, -1.58, 7.31], [-3.74, -6.8, 7.84], [-1.87, -4.78, 8.09], [-1.87, -2.29, 9.28], [-5.61, -7.21, 9.8], [-3.74, -4.96, 10.17], [-3.74, -2.45, 11.34], [-1.87, -0.45, 11.96], [-1.87, -5.59, 12.16], [-1.87, -1.59, 14.49], [-1.87, -6.72, 14.69], [-3.75, -4.74, 15.33], [-3.69, -2.19, 16.54], [-3.8, -7.2, 16.91], [-1.75, -4.92, 17.24], [-1.7, -2.44, 18.58], [-3.55, -0.47, 19.17], [-3.76, -5.35, 19.05], [-1.87, -8.76, 7.31], [-1.87, -13.97, 7.84], [-0.0, -11.96, 8.09], [-7.47, -9.47, 9.28], [-3.74, -0.04, 9.8], [-1.87, -12.14, 10.17], [-1.87, -9.63, 11.34], [-0.0, -7.63, 11.96], [0.0, -12.77, 12.16], [-7.48, -8.77, 14.49], [-0.0, -13.9, 14.69], [-1.85, -11.92, 15.33], [-1.91, -9.37, 16.54], [-1.78, -0.03, 16.91], [-7.31, -12.05, 17.29], [-7.43, -9.5, 18.55], [-2.04, -7.65, 19.17], [-1.84, -12.52, 19.05], [-0.0, -1.58, 7.31], [-0.0, -6.8, 7.84], [-5.61, -4.78, 8.09], [-5.61, -2.29, 9.28], [-1.87, -7.21, 9.8], [-7.47, -4.96, 10.17], [-0.0, -2.45, 11.34], [-5.61, -0.45, 11.96], [-5.61, -5.59, 12.16], [-5.61, -1.59, 14.49], [-5.61, -6.72, 14.69], [-7.47, -4.73, 15.17], [-7.45, -2.25, 16.44], [-0.02, -7.14, 16.85], [-5.76, -4.86, 17.28], [-5.65, -2.32, 18.55], [-0.09, -0.35, 19.69], [-0.05, -5.65, 19.26], [-5.61, -8.76, 7.31], [-5.61, -13.97, 7.84], [-3.74, -11.96, 8.09], [-3.74, -9.47, 9.28], [-0.0, -0.04, 9.8], [-5.61, -12.14, 10.17], [-5.61, -9.63, 11.34], [-3.74, -7.63, 11.96], [-3.74, -12.77, 12.16], [-3.74, -8.77, 14.49], [-3.74, -13.9, 14.69], [-5.61, -11.91, 15.17], [-5.62, -9.42, 16.45], [-5.57, -14.32, 16.85], [-3.86, -12.09, 17.24], [-3.9, -9.61, 18.59], [-5.51, -7.54, 19.73], [-5.54, -12.83, 19.27], [-6.52, -3.33, 35.89], [-6.52, -5.73, 35.89], [-1.98, -2.11, 35.38], [-3.59, -4.55, 35.38], [-4.56, -2.15, 35.19], [-1.01, -4.52, 35.19], [-5.59, -4.53, 33.83], [-7.45, -2.13, 33.83], [-2.78, -3.33, 33.31], [-2.79, -5.73, 33.3], [-0.58, -4.53, 32.83], [-4.99, -2.14, 32.83], [-1.3, -2.14, 31.69], [-4.27, -4.53, 31.69], [-6.52, -3.33, 31.3], [-6.52, -5.73, 31.31], [-3.64, -2.14, 30.58], [-1.93, -4.53, 30.58], [-4.68, -4.53, 29.35], [-0.89, -6.92, 29.35], [-7.2, -4.54, 29.32], [-5.85, -2.12, 29.32], [-2.78, -5.72, 28.32], [-2.78, -3.33, 28.32], [-5.85, -4.51, 27.32], [-7.2, -6.93, 27.31], [-0.89, -4.53, 27.29], [-4.68, -2.13, 27.29], [-1.94, -2.13, 26.08], [-3.64, -4.53, 26.09], [-6.51, -5.72, 25.34], [-6.56, -3.33, 25.31], [-4.31, -2.14, 24.96], [-1.31, -4.52, 24.96], [-4.99, -4.54, 23.83], [-0.52, -6.91, 23.82], [-2.78, -5.74, 23.39], [-2.85, -3.32, 23.34], [-7.37, -4.52, 22.9], [-5.71, -2.14, 22.86], [-0.85, -6.89, 21.5], [-4.61, -4.61, 21.49], [-3.85, -2.07, 21.31], [-1.93, -4.57, 21.43], [-6.52, -8.12, 35.89], [-6.52, -10.51, 35.89], [-1.98, -6.9, 35.38], [-3.59, -9.33, 35.38], [-4.56, -6.93, 35.19], [-1.01, -9.31, 35.19], [-5.59, -9.31, 33.83], [-7.45, -6.92, 33.83], [-2.78, -8.12, 33.31], [-2.79, -10.51, 33.3], [-0.58, -9.31, 32.83], [-4.99, -6.92, 32.83], [-1.3, -6.92, 31.69], [-4.27, -9.31, 31.69], [-6.52, -8.12, 31.3], [-6.52, -10.51, 31.31], [-3.64, -6.92, 30.58], [-1.93, -9.31, 30.58], [-4.68, -9.31, 29.35], [-0.89, -11.71, 29.35], [-7.2, -9.33, 29.32], [-5.85, -6.91, 29.32], [-2.78, -10.51, 28.32], [-2.78, -8.12, 28.32], [-5.85, -9.3, 27.32], [-7.2, -11.72, 27.31], [-0.89, -9.31, 27.29], [-4.68, -6.92, 27.29], [-1.93, -6.92, 26.09], [-3.62, -9.31, 26.08], [-6.48, -10.51, 25.32], [-6.49, -8.13, 25.32], [-4.26, -6.94, 24.94], [-1.26, -9.33, 24.96], [-4.94, -9.3, 23.74], [-0.57, -11.71, 23.82], [-2.72, -10.5, 23.34], [-2.72, -8.13, 23.39], [-7.33, -9.31, 22.86], [-5.57, -6.89, 22.76], [-0.98, -11.79, 21.48], [-4.25, -9.35, 21.37], [-3.42, -6.99, 21.34], [-1.73, -9.25, 21.31], [-6.52, -12.91, 35.89], [-6.52, -0.94, 35.89], [-1.98, -11.69, 35.38], [-3.59, -14.12, 35.38], [-4.56, -11.72, 35.19], [-1.01, -14.09, 35.19], [-5.59, -14.1, 33.83], [-7.45, -11.71, 33.83], [-2.78, -12.91, 33.31], [-2.79, -0.94, 33.3], [-0.58, -14.1, 32.83], [-4.99, -11.71, 32.83], [-1.3, -11.71, 31.69], [-4.27, -14.1, 31.69], [-6.52, -12.9, 31.3], [-6.52, -0.94, 31.31], [-3.64, -11.71, 30.58], [-1.93, -14.1, 30.58], [-4.68, -14.1, 29.35], [-0.89, -2.14, 29.35], [-7.2, -14.12, 29.32], [-5.85, -11.69, 29.32], [-2.78, -0.94, 28.32], [-2.78, -12.9, 28.32], [-5.85, -14.08, 27.32], [-7.2, -2.15, 27.31], [-0.89, -14.1, 27.29], [-4.68, -11.71, 27.29], [-1.92, -11.71, 26.08], [-3.64, -14.1, 26.09], [-6.56, -0.95, 25.33], [-6.53, -12.9, 25.33], [-4.25, -11.7, 24.96], [-1.3, -14.11, 24.94], [-5.04, -14.09, 23.82], [-0.62, -2.12, 23.74], [-2.86, -0.95, 23.38], [-2.79, -12.92, 23.38], [-7.47, -14.07, 22.76], [-5.67, -11.7, 22.9], [-1.32, -2.16, 21.36], [-4.72, -14.07, 21.5], [-3.64, -11.75, 21.43], [-2.15, -14.17, 21.33]], "relaxed_positions_A": [[-3.74, -1.58, 7.31], [-3.74, -6.8, 7.84], [-1.87, -4.78, 8.09], [-1.87, -2.29, 9.28], [-5.61, -7.21, 9.8], [-3.74, -4.96, 10.17], [-3.74, -2.45, 11.34], [-1.87, -0.45, 11.96], [-1.87, -5.59, 12.16], [-1.87, -1.59, 14.49], [-1.87, -6.72, 14.69], [-3.75, -4.75, 15.36], [-3.68, -2.17, 16.53], [-3.84, -7.2, 16.94], [-1.73, -4.94, 17.27], [-1.7, -2.46, 18.56], [-3.52, -0.48, 19.18], [-3.76, -5.33, 19.06], [-1.87, -8.76, 7.31], [-1.87, -13.97, 7.84], [-0.0, -11.96, 8.09], [-7.47, -9.47, 9.28], [-3.74, -0.04, 9.8], [-1.87, -12.14, 10.17], [-1.87, -9.63, 11.34], [0.0, -7.63, 11.96], [0.0, -12.77, 12.16], [-7.48, -8.77, 14.49], [0.0, -13.9, 14.69], [-1.85, -11.93, 15.37], [-1.93, -9.35, 16.53], [-1.76, -0.02, 16.94], [-7.3, -12.04, 17.33], [-7.42, -9.45, 18.53], [-2.08, -7.66, 19.18], [-1.85, -12.51, 19.06], [-0.0, -1.58, 7.31], [-0.0, -6.8, 7.84], [-5.61, -4.78, 8.09], [-5.61, -2.29, 9.28], [-1.87, -7.21, 9.8], [-7.47, -4.96, 10.17], [-0.0, -2.45, 11.34], [-5.61, -0.45, 11.96], [-5.61, -5.59, 12.16], [-5.61, -1.59, 14.49], [-5.61, -6.72, 14.69], [-7.47, -4.73, 15.19], [-7.46, -2.23, 16.44], [0.02, -7.14, 16.86], [-5.78, -4.86, 17.32], [-5.66, -2.27, 18.53], [-0.19, -0.34, 19.7], [-0.03, -5.71, 19.3], [-5.61, -8.76, 7.31], [-5.61, -13.97, 7.84], [-3.74, -11.96, 8.09], [-3.74, -9.47, 9.28], [-0.0, -0.04, 9.8], [-5.61, -12.14, 10.17], [-5.61, -9.63, 11.34], [-3.74, -7.63, 11.96], [-3.74, -12.77, 12.16], [-3.74, -8.77, 14.49], [-3.74, -13.9, 14.69], [-5.61, -11.91, 15.19], [-5.61, -9.41, 16.44], [-5.62, -14.31, 16.86], [-3.88, -12.12, 17.27], [-3.9, -9.64, 18.57], [-5.41, -7.52, 19.72], [-5.57, -12.89, 19.31], [-6.53, -3.36, 35.96], [-6.52, -5.75, 35.96], [-1.99, -2.14, 35.45], [-3.59, -4.57, 35.45], [-4.56, -2.17, 35.26], [-1.01, -4.54, 35.26], [-5.59, -4.55, 33.9], [-7.45, -2.16, 33.91], [-2.79, -3.36, 33.38], [-2.79, -5.75, 33.37], [-0.59, -4.55, 32.9], [-4.99, -2.16, 32.9], [-1.3, -2.16, 31.77], [-4.27, -4.55, 31.77], [-6.53, -3.36, 31.38], [-6.53, -5.75, 31.38], [-3.64, -2.16, 30.66], [-1.94, -4.55, 30.66], [-4.68, -4.55, 29.43], [-0.89, -6.95, 29.43], [-7.2, -4.57, 29.4], [-5.85, -2.14, 29.4], [-2.79, -5.75, 28.4], [-2.79, -3.35, 28.39], [-5.85, -4.53, 27.39], [-7.2, -6.96, 27.39], [-0.89, -4.55, 27.36], [-4.68, -2.16, 27.36], [-1.95, -2.15, 26.1], [-3.65, -4.55, 26.14], [-6.52, -5.74, 25.4], [-6.57, -3.34, 25.38], [-4.31, -2.17, 25.03], [-1.32, -4.54, 25.02], [-5.0, -4.54, 23.9], [-0.53, -6.95, 23.9], [-2.78, -5.76, 23.43], [-2.83, -3.35, 23.4], [-7.37, -4.57, 22.95], [-5.69, -2.16, 22.92], [-0.8, -6.91, 21.57], [-4.53, -4.64, 21.58], [-3.84, -2.06, 21.34], [-1.91, -4.62, 21.46], [-6.53, -8.14, 35.96], [-6.52, -10.53, 35.96], [-1.99, -6.92, 35.45], [-3.59, -9.35, 35.45], [-4.56, -6.95, 35.26], [-1.01, -9.33, 35.26], [-5.59, -9.33, 33.9], [-7.45, -6.94, 33.91], [-2.79, -8.14, 33.38], [-2.79, -10.53, 33.37], [-0.59, -9.34, 32.9], [-4.99, -6.95, 32.9], [-1.3, -6.95, 31.77], [-4.27, -9.34, 31.77], [-6.53, -8.14, 31.38], [-6.53, -10.53, 31.38], [-3.64, -6.95, 30.66], [-1.94, -9.33, 30.66], [-4.68, -9.34, 29.43], [-0.89, -11.73, 29.43], [-7.2, -9.35, 29.4], [-5.85, -6.93, 29.4], [-2.79, -10.53, 28.4], [-2.79, -8.14, 28.39], [-5.85, -9.32, 27.39], [-7.2, -11.74, 27.39], [-0.89, -9.33, 27.36], [-4.68, -6.94, 27.36], [-1.93, -6.95, 26.16], [-3.63, -9.33, 26.1], [-6.48, -10.52, 25.39], [-6.48, -8.14, 25.39], [-4.27, -6.95, 25.0], [-1.26, -9.35, 25.03], [-4.97, -9.32, 23.78], [-0.57, -11.71, 23.89], [-2.74, -10.52, 23.4], [-2.73, -8.16, 23.47], [-7.36, -9.33, 22.92], [-5.57, -6.87, 22.76], [-1.04, -11.83, 21.57], [-4.27, -9.4, 21.43], [-3.37, -7.06, 21.37], [-1.74, -9.24, 21.34], [-6.53, -12.93, 35.96], [-6.52, -0.96, 35.96], [-1.99, -11.71, 35.45], [-3.59, -14.14, 35.45], [-4.56, -11.74, 35.26], [-1.01, -14.12, 35.26], [-5.59, -14.12, 33.9], [-7.45, -11.73, 33.91], [-2.79, -12.93, 33.38], [-2.79, -0.96, 33.37], [-0.59, -14.12, 32.9], [-4.99, -11.73, 32.9], [-1.3, -11.73, 31.77], [-4.27, -14.12, 31.77], [-6.53, -12.93, 31.38], [-6.53, -0.96, 31.38], [-3.64, -11.73, 30.66], [-1.94, -14.12, 30.66], [-4.68, -14.12, 29.43], [-0.89, -2.16, 29.43], [-7.2, -14.14, 29.4], [-5.85, -11.71, 29.4], [-2.79, -0.96, 28.4], [-2.79, -12.92, 28.39], [-5.85, -14.11, 27.39], [-7.2, -2.17, 27.39], [-0.89, -14.12, 27.36], [-4.68, -11.73, 27.36], [-1.92, -11.73, 26.13], [-3.64, -14.12, 26.16], [-6.57, -0.97, 25.4], [-6.53, -12.92, 25.39], [-4.25, -11.72, 25.02], [-1.31, -14.13, 25.0], [-5.04, -14.13, 23.9], [-0.6, -2.14, 23.78], [-2.84, -0.98, 23.47], [-2.79, -12.94, 23.43], [-7.48, -14.05, 22.76], [-5.68, -11.75, 22.94], [-1.31, -2.22, 21.43], [-4.78, -14.08, 21.57], [-3.66, -11.79, 21.46], [-2.21, -14.24, 21.37]], "largest_force_eV_per_A": 0.033}, "run_times": ["structure search with the learned potential PET-MAD and D3 (204 atoms): 423 s on 16 vCPUs (AMD EPYC).", "r²SCAN+rVV10 relaxation of a slab in our DFT code, 7 runs (72 to 204 atoms): 118 to 806 s each on 16 vCPUs (AMD EPYC, Intel Xeon).", "r²SCAN+rVV10 single point of a slab in our DFT code, 7 runs (72 to 204 atoms): 35 to 390 s each on 16 vCPUs (AMD EPYC, Intel Xeon)."]}